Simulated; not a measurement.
{"formula": "As2Te2S", "space_group": "R-3m", "property": "pair of antisites", "of": {"defect": "As and Te on each other's sites", "charge": 0}, "method": {"name": "r²SCAN+rVV10 supercell, relaxed in a fixed cell", "program": "dft", "known_error": "It wasn't checked against measurement; in our tests larger cells changed it by up to 0.52 eV, and may change it by more where the two atoms aren't neighbours or leave their sites."}, "notes": ["Two nearby atoms of unlike elements, from among As and Te, were exchanged in a supercell of 60 atoms that repeats every 11.7 Å, and all atoms were relaxed in the fixed cell.", "Only the neutral defect was calculated, though in a crystal with a gap a charged one may cost less.", "The values leave out spin–orbit coupling.", "The remaining notes are on the crystal's structure and ground state.", "Without spin–orbit coupling, a narrow gap in r²SCAN+rVV10 of a compound of Sb, Te, Hg or Tl can be too wide as well as too narrow.", "With spin–orbit coupling a gap in r²SCAN+rVV10 is usually too narrow, so it needn't be nearer the real one than the gap without."], "structure": {"cell": {"a": 3.903, "c": 29.137}, "sites": [["As", "6c", 0, 0, 0.3868], ["Te", "6c", 0, 0, 0.224], ["S", "3a", 0, 0, 0]], "relaxed_in": "r²SCAN+rVV10", "starting_structure": "a calculated one from the Alexandria database"}, "values": {"energy_to_exchange_two_nearby_atoms_eV": 0.52}, "ground_state": {"method": "r²SCAN+rVV10", "program": "dft", "energy_above_hull_meV_per_atom": 31, "magnetic_order": "none"}, "notes_on_the_results": {"notes": ["The pair is As–Te (2.78 Å), whose exchange takes 0.52 eV.", "The mean distance to the atoms that were nearest to each site goes from 2.76 to 2.86 Å with Te on As's site (2 Te, 1 As and 3 S, which end at 2.70 to 3.04 Å) and from 2.78 to 2.59 Å with As on Te's site (1 Te and 2 As, which end at 2.53 to 2.70 Å).", "The crystal's gap in r²SCAN+rVV10 is 0.76 eV, and the swap leaves no level deep in it, and no free electrons or holes.", "A learned potential (PET-OMat) gave DFT its first guess, and found no other low minimum by pushing the atoms around this pair, leaving aside any in which it goes back."]}, "run_times": {"this_property": ["The learned potential PET-OMat, relaxations of a supercell with an antisite pair (60 atoms, 1 defect position): 25 s on 16 vCPUs (AMD EPYC).", "r²SCAN+rVV10 relaxation in a fixed cell, 2 runs (60 atoms, 8 k-points): 46 s (7 steps) and 81 s (8 steps) on 16 vCPUs (AMD EPYC).", "r²SCAN+rVV10 single point, 3 runs (60 atoms): from 59 s (8 k-points, spin-polarised) to 2.2 min (30 k-points) on 16 vCPUs (Intel Xeon), summing to 4.8 min.", "r²SCAN+rVV10 single point, 2 runs (5 atoms): 4 s (96 k-points) and 13 s (360 k-points) on 4 vCPUs (AMD EPYC).", "Together these used 2.0 vCPU-hours.", "Its runs, timed or not, include those on the perfect crystal."]}}